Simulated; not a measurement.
{"formula": "Au6ZnGa2", "space_group": "C2/m", "property": "relaxed structure and formation energy", "method": {"name": "r²SCAN", "program": "dft", "known_error": "On alloys and other crystals with few anions or none in our tests, it missed measured formation enthalpies by 0.05 eV per atom and volumes by 1.5% on average. Its competing phases and elements may have used any of our builds. Put on one zero, their energies agreed within 0.13 meV per atom in nine of ten, but about one magnetic run in fifty ended in another state."}, "notes": ["A learned potential took the relaxation's first steps, and DFT finished it. No distortion of lower symmetry was looked for, except any that an order of spins or orbitals brings, so the crystal may be unstable against one.", "The values with spin–orbit coupling rest on a further run, with no atom moved. All the others leave it out.", "The hull is built from a list of measured and predicted phases of these elements, in the same method. Most of those were relaxed by a learned potential and then loosely by DFT, which in a few left the potential's cell as it was.", "In our tests the cohesive energies of 22 transition metals missed by 0.4 eV per atom on average, and a compound carries its elements' errors in proportion.", "The states at the Fermi level are averaged over about 0.1 eV.", "A label such as Au1 counts that element's sites, in the structure's order.", "The formation energy is relative to fcc Au, hcp Zn and α-Ga.", "Our list of phases has no other structure of this formula, so none was compared."], "values": {"formation_energy_eV_per_atom": -0.091, "energy_above_hull_meV_per_atom": 79, "cohesive_energy_eV_per_atom": 3.17, "band_gap_eV": 0.0, "states_at_fermi_level_per_eV_per_atom": 0.26, "unenhanced_sommerfeld_coefficient_mJ_per_K2_per_mol_of_atoms": 0.61, "density_g_per_cm3": 13.59, "volume_Å3_per_atom": 18.82, "magnetic_order": "none", "formation_energy_with_spin_orbit_eV_per_atom": -0.092, "band_gap_with_spin_orbit_eV": 0.0, "states_at_fermi_level_with_spin_orbit_per_eV_per_atom": 0.27, "dimensions_of_bonding": 3, "is_polar": false, "nearest_neighbours_Å": {"Au–Ga": 2.54, "Au–Zn": 2.58}, "neighbours": {"Au1": "1 Zn at 2.58 Å, 2 Ga at 2.71 and 2.99 Å and 6 Au (1 at 2.78, 3 at 2.82 and 2 at 2.83 Å)", "Au2": "2 Ga at 2.58 Å and 6 Au at 2.78 to 3.11 Å", "Au3": "3 Ga (1 at 2.54 and 2 at 2.74 Å), 2 Zn at 2.67 Å and 3 Au (2 at 2.83 and 1 at 3.11 Å)", "Zn": "6 Au (2 at 2.58 and 4 at 2.67 Å)", "Ga": "7 Au at 2.54 to 2.99 Å"}, "shortest_distances_of_other_pairs_Å": {"Zn–Ga": 3.46, "Ga–Ga": 3.56}, "lowest_mixture_of_other_formulas": [{"formula": "Au3Ga2", "space_group": "Pnma", "share_of_atoms": 0.556, "formation_energy_eV_per_atom": -0.187, "structure_is_from": "Alexandria"}, {"formula": "Au3Zn", "space_group": "Cmce", "share_of_atoms": 0.444, "formation_energy_eV_per_atom": -0.149, "structure_is_from": "the Materials Project"}], "energy_above_that_mixture_meV_per_atom": 79}, "structure": {"cell": {"a": 11.859, "b": 4.15, "c": 7.673, "beta": 116.22}, "sites": [["Au", "4i", 0.048, 0, 0.3617], ["Au", "4i", 0.2948, 0, 0.4092], ["Au", "4i", 0.4049, 0, 0.1096], ["Zn", "2a", 0, 0, 0], ["Ga", "4i", 0.2059, 0, 0.7917]], "relaxed_in": "r²SCAN", "before_relaxation": {"source": "a calculated one from the Alexandria database", "space_group": "C2/m", "cell": {"a": 11.601, "b": 4.177, "c": 7.837, "beta": 113.02}, "sites": [["Au", "4i", 0.0438, 0, 0.3546], ["Au", "4i", 0.3033, 0, 0.419], ["Au", "4i", 0.4035, 0, 0.112], ["Zn", "2a", 0, 0, 0], ["Ga", "4i", 0.2183, 0, 0.7945]]}}, "notes_on_the_results": {"notes": ["No lower state came from starting with parallel spins."]}, "run_times": {"relaxation_and_ground_state": ["The learned potential PET-MAD, first guess at the structure, which DFT may not use (9 atoms): 9 s on 4 vCPUs (AMD EPYC).", "r²SCAN single point, 2 runs (9 atoms): 22 s (200 k-points, light settings) and 33 s (60 k-points, spin-polarised) on 4 vCPUs (Intel Xeon).", "r²SCAN single point, 3 runs (9 atoms): from 10 s to 46 s (both of those: 200 k-points, spin-polarised, light settings) on 16 vCPUs (Intel Xeon), summing to 72 s.", "r²SCAN relaxation, 2 runs (9 atoms): 20 s (240 k-points, 6 steps) and 29 s (525 k-points, 5 steps) on 16 vCPUs (Intel Xeon).", "r²SCAN single point with band energies (9 atoms, 288 k-points, bands at 386 k-points): 30 s on 16 vCPUs (Intel Xeon).", "r²SCAN single point with density of states (9 atoms, 108 k-points, 864-point k-mesh for the density of states): 9 s on 16 vCPUs (AMD EPYC).", "r²SCAN+SOC single point with density of states (9 atoms, 108 k-points, 864-point k-mesh for the density of states): 43 s on 16 vCPUs (Intel Xeon).", "Together these used 58 vCPU-minutes."]}}